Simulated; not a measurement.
{"formula": "HfRh6Ge3P", "space_group": "P-6m2", "property": "electric field gradients and quadrupole couplings", "method": {"name": "r²SCAN", "program": "dft", "known_error": "In our tests on 74 crystals, 83 quadrupole couplings of various elements lay typically 10% from the measured ones, and within 25% four times in five, though small ones can be far off."}, "notes": ["The gradients are for atoms at rest. Vzz is the tensor's principal value of largest size. A coupling is the size of eQVzz/h, for the isotope's tabulated quadrupole moment Q (Stone, IAEA, INDC(NDS)-0833, 2021). A site's number counts its element's sites in the structure's order.", "Spin–orbit coupling is left out, which can move the gradients at and beside Hf. In our tests it moved some heavy elements' by next to nothing, and Bi's in Bi₂Se₃ by over half."], "caution": "Some of these results are doubtful; see the notes after them.", "structure": {"cell": {"a": 7.037, "c": 3.759}, "sites": [["Hf", "1a", 0, 0, 0], ["Rh", "3j", 0.5272, 0.4728, 0], ["Rh", "3k", 0.1986, 0.8014, 0.5], ["Ge", "3k", 0.8059, 0.1941, 0.5], ["P", "1c", "1/3", "2/3", 0]], "relaxed_in": "r²SCAN", "starting_structure": "a calculated one, made by putting other elements into a structure from the Materials Project or the Crystallography Open Database and relaxing it with the learned potential PET-OMat"}, "values": {"sites": {"Hf": {"Vzz_1e21_V_per_m2": -8.94, "asymmetry": 0.0, "isotope": "177Hf", "quadrupole_coupling_size_MHz": 728, "highest_NQR_line_MHz": 156}, "Rh1": {"Vzz_1e21_V_per_m2": 4.09, "asymmetry": 0.16}, "Rh2": {"Vzz_1e21_V_per_m2": -4.95, "asymmetry": 0.7}, "Ge": {"Vzz_1e21_V_per_m2": 9.39, "asymmetry": 0.68, "Vzz_axis": "at right angles to c", "isotope": "73Ge", "quadrupole_coupling_size_MHz": 44.5, "highest_NQR_line_MHz": 7.13}, "P": {"Vzz_1e21_V_per_m2": -0.16, "asymmetry": 0.0}}}, "ground_state": {"method": "r²SCAN", "program": "dft", "energy_above_hull_meV_per_atom": 72, "magnetic_order": "none"}, "notes_on_the_results": {"notes": ["By Löwdin's projections, Ge's p orbital along the axis of Vzz holds 0.87 electrons, and the two across it 1.00 each on average. These counts move charge from anions to cations, so they compare only between sites with like neighbours, and to about 0.03 electron. In our tests an imbalance of under 0.2 electron followed the gradient poorly.", "At Hf, Rh1, Rh2 and P, a coarser mesh of k-points may change the gradient by up to a quarter, or by 0.04 × 10²¹ V/m² where it is small."]}, "run_times": {"this_property": ["r²SCAN single point with electric field gradients, 2 runs (11 atoms): 37 s (637 k-points) and 66 s (1,377 k-points) on 4 vCPUs (AMD EPYC).", "r²SCAN single point (11 atoms, 637 k-points): 52 s on 4 vCPUs (AMD EPYC).", "Together these used 10 vCPU-minutes."]}}